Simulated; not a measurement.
{"formula": "C10H12Cl4MnN2", "space_group": "P-1", "property": "electric field gradients and quadrupole couplings", "method": {"name": "r²SCAN+rVV10", "program": "dft", "known_error": "In our tests on 74 crystals, none a known magnet or with a U, 83 quadrupole couplings lay typically 10% from the measured ones, but small ones can be far off, and in four salts with nearly degenerate d orbitals Fe's Mössbauer splittings were mostly 1.6 to 3 times too large."}, "notes": ["The gradients are for atoms at rest. Vzz is the tensor's principal value of largest size. A coupling is the size of eQVzz/h, for the isotope's tabulated quadrupole moment Q (Stone, IAEA, INDC(NDS)-0833, 2021). A site's number counts its element's sites in the structure's order.", "The gradients are those of the magnetic state, whose order, uneven filling of the orbitals or slight distortion can give a site a gradient or an asymmetry that the structure's symmetry forbids. Where it makes a site's atoms differ, the largest is given. An NQR line leaves out the hyperfine field of that order, which would split it.", "Our tests had no ²H, and no ¹⁴N in a molecule. Where water or a CH₃, NH₃ or NH₄ group turns, a measured coupling is an average, and can be far smaller.", "The remaining notes are on the crystal's structure and ground state.", "Without a U, the gap in r²SCAN+rVV10 of a compound with moments on an open d shell can be several times too narrow.", "r²SCAN+rVV10 can choose the wrong magnetic order, or give one to a crystal that really has none."], "caution": "Some of these results are doubtful; see the notes after them.", "structure": {"cell": {"a": 7.549, "b": 7.941, "c": 12.203, "alpha": 89.22, "beta": 83.46, "gamma": 80.4}, "sites": [["N", "2i", 0.2055, 0.3346, 0.4153], ["N", "2i", 0.2482, 0.7384, 0.9248], ["H", "2i", 0.0254, 0.5807, 0.6593], ["H", "2i", 0.072, 0.8956, 0.3716], ["H", "2i", 0.0935, 0.5484, 0.9216], ["H", "2i", 0.1247, 0.9488, 0.1861], ["H", "2i", 0.1626, 0.2524, 0.1504], ["H", "2i", 0.1627, 0.1456, 0.8504], ["H", "2i", 0.2175, 0.7308, 0.5216], ["H", "2i", 0.263, 0.0935, 0.6368], ["H", "2i", 0.2818, 0.3965, 0.3581], ["H", "2i", 0.3483, 0.6551, 0.9567], ["H", "2i", 0.4036, 0.929, 0.9236], ["H", "2i", 0.4327, 0.2504, 0.4924], ["Mn", "2i", 0.4459, 0.6752, 0.2204], ["C", "2i", 0.0088, 0.1696, 0.5682], ["C", "2i", 0.0174, 0.0385, 0.1555], ["C", "2i", 0.04, 0.2069, 0.1358], ["C", "2i", 0.0279, 0.3436, 0.4076], ["C", "2i", 0.0743, 0.7393, 0.5157], ["C", "2i", 0.0971, 0.6818, 0.9048], ["C", "2i", 0.1421, 0.015, 0.8644], ["C", "2i", 0.1926, 0.1629, 0.5733], ["C", "2i", 0.2756, 0.8991, 0.9052], ["C", "2i", 0.2898, 0.2477, 0.4947], ["Cl", "2i", 0.1614, 0.602, 0.2001], ["Cl", "2i", 0.391, 0.3196, 0.9552], ["Cl", "2i", 0.4069, 0.9463, 0.3014], ["Cl", "2i", 0.4151, 0.5424, 0.6708]], "relaxed_in": "r²SCAN+rVV10", "starting_structure": "a measured one from the Crystallography Open Database"}, "values": {"sites": {"N1": {"Vzz_1e21_V_per_m2": 1.74, "asymmetry": 0.64, "isotope": "14N", "quadrupole_coupling_size_MHz": 0.86, "highest_NQR_line_MHz": 0.782}, "N2": {"Vzz_1e21_V_per_m2": 1.61, "asymmetry": 0.33, "isotope": "14N", "quadrupole_coupling_size_MHz": 0.794, "highest_NQR_line_MHz": 0.66}, "H1": {"Vzz_1e21_V_per_m2": 2.73, "asymmetry": 0.05, "isotope": "2H", "quadrupole_coupling_size_MHz": 0.189, "highest_NQR_line_MHz": 0.144}, "H2": {"Vzz_1e21_V_per_m2": 2.77, "asymmetry": 0.03, "isotope": "2H", "quadrupole_coupling_size_MHz": 0.191, "highest_NQR_line_MHz": 0.145}, "H3": {"Vzz_1e21_V_per_m2": 2.79, "asymmetry": 0.06, "isotope": "2H", "quadrupole_coupling_size_MHz": 0.193, "highest_NQR_line_MHz": 0.147}, "H4": {"Vzz_1e21_V_per_m2": 2.76, "asymmetry": 0.02, "isotope": "2H", "quadrupole_coupling_size_MHz": 0.191, "highest_NQR_line_MHz": 0.144}, "H5": {"Vzz_1e21_V_per_m2": 2.83, "asymmetry": 0.04, "isotope": "2H", "quadrupole_coupling_size_MHz": 0.195, "highest_NQR_line_MHz": 0.149}, "H6": {"Vzz_1e21_V_per_m2": 2.82, "asymmetry": 0.04, "isotope": "2H", "quadrupole_coupling_size_MHz": 0.195, "highest_NQR_line_MHz": 0.148}, "H7": {"Vzz_1e21_V_per_m2": 2.85, "asymmetry": 0.04, "isotope": "2H", "quadrupole_coupling_size_MHz": 0.197, "highest_NQR_line_MHz": 0.15}, "H8": {"Vzz_1e21_V_per_m2": 2.79, "asymmetry": 0.05, "isotope": "2H", "quadrupole_coupling_size_MHz": 0.193, "highest_NQR_line_MHz": 0.147}, "H9": {"Vzz_1e21_V_per_m2": 2.99, "asymmetry": 0.11, "isotope": "2H", "quadrupole_coupling_size_MHz": 0.207, "highest_NQR_line_MHz": 0.161}, "H10": {"Vzz_1e21_V_per_m2": 2.96, "asymmetry": 0.11, "isotope": "2H", "quadrupole_coupling_size_MHz": 0.205, "highest_NQR_line_MHz": 0.159}, "H11": {"Vzz_1e21_V_per_m2": 2.8, "asymmetry": 0.06, "isotope": "2H", "quadrupole_coupling_size_MHz": 0.194, "highest_NQR_line_MHz": 0.148}, "H12": {"Vzz_1e21_V_per_m2": 2.83, "asymmetry": 0.06, "isotope": "2H", "quadrupole_coupling_size_MHz": 0.195, "highest_NQR_line_MHz": 0.15}, "Mn": {"Vzz_1e21_V_per_m2": 0.99, "asymmetry": 0.99, "isotope": "55Mn", "quadrupole_coupling_size_MHz": 7.94, "highest_NQR_line_MHz": 2.1}, "C1": {"Vzz_1e21_V_per_m2": 4.68, "asymmetry": 0.09}, "C2": {"Vzz_1e21_V_per_m2": 4.55, "asymmetry": 0.11}, "C3": {"Vzz_1e21_V_per_m2": 3.37, "asymmetry": 0.2}, "C4": {"Vzz_1e21_V_per_m2": -3.62, "asymmetry": 0.72}, "C5": {"Vzz_1e21_V_per_m2": 3.1, "asymmetry": 0.16}, "C6": {"Vzz_1e21_V_per_m2": -3.59, "asymmetry": 0.74}, "C7": {"Vzz_1e21_V_per_m2": 3.31, "asymmetry": 0.21}, "C8": {"Vzz_1e21_V_per_m2": 3.19, "asymmetry": 0.22}, "C9": {"Vzz_1e21_V_per_m2": -3.57, "asymmetry": 0.78}, "C10": {"Vzz_1e21_V_per_m2": -3.68, "asymmetry": 0.83}, "Cl1": {"Vzz_1e21_V_per_m2": 6.27, "asymmetry": 0.31, "Vzz_axis": "towards a neighbouring Mn", "isotope": "35Cl", "quadrupole_coupling_size_MHz": 12.4, "highest_NQR_line_MHz": 6.29}, "Cl2": {"Vzz_1e21_V_per_m2": 5.45, "asymmetry": 0.2, "Vzz_axis": "towards a neighbouring Mn", "isotope": "35Cl", "quadrupole_coupling_size_MHz": 10.8, "highest_NQR_line_MHz": 5.42}, "Cl3": {"Vzz_1e21_V_per_m2": 6.18, "asymmetry": 0.02, "Vzz_axis": "towards a neighbouring Mn", "isotope": "35Cl", "quadrupole_coupling_size_MHz": 12.2, "highest_NQR_line_MHz": 6.11}, "Cl4": {"Vzz_1e21_V_per_m2": 5.93, "asymmetry": 0.4, "Vzz_axis": "towards a neighbouring Mn", "isotope": "35Cl", "quadrupole_coupling_size_MHz": 11.7, "highest_NQR_line_MHz": 6.01}}}, "ground_state": {"method": "r²SCAN+rVV10", "program": "dft", "energy_above_hull_meV_per_atom": 176, "magnetic_order": "ferromagnetic", "kind_of_order_is_decided_in_this_method": false}, "notes_on_the_results": {"notes": ["By Löwdin's projections, Cl1's p orbital along the axis of Vzz holds 1.83 electrons, and the two across it 1.93 each on average; Cl3's p orbital along the axis of Vzz holds 1.83 electrons, and the two across it 1.93 each on average; Cl4's p orbital along the axis of Vzz holds 1.83 electrons, and the two across it 1.93 each on average. These counts move charge from anions to cations, so they compare only between sites with like neighbours, and to about 0.03 electron. In our tests an imbalance of under 0.2 electron followed the gradient poorly.", "Where the asymmetry is near 1, Vzz's sign and axis say little.", "The remaining notes are on the crystal's structure and ground state.", "Its volume ends 5% smaller than in the measured structure from which it began. The calculation leaves out thermal and zero-point expansion.", "The magnetic order is undecided, since the lowest states are too close to rank with confidence."]}, "run_times": {"this_property": ["r²SCAN+rVV10 single point with electric field gradients (58 atoms, 60 k-points, spin-polarised): 2.2 min on 16 vCPUs (Intel Xeon).", "r²SCAN+rVV10 single point (58 atoms, 60 k-points, spin-polarised): 2.0 min on 16 vCPUs (Intel Xeon).", "Together these used 66 vCPU-minutes."]}}